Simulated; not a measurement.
{"formula": "CsTiBr4", "space_group": "C2/c", "property": "band gap", "method": {"name": "HSE06, without phonons or spin–orbit coupling", "program": "dft", "known_error": "In our tests on 44 magnetic insulators of 3d metals, HSE06 missed the measured gap, mostly an edge of absorption, by 0.7 eV on average, and was usually too wide."}, "notes": ["HSE06's band edges were sought on its k-mesh, at points where the ground state's bands lie at or near their edges, and where its own levels pointed to a narrower gap. So a place that symmetry doesn't fix is usually taken from those bands, and is only rough.", "Excitations within a partly filled d shell can absorb light far below this gap.", "Coordinates of k are in the reciprocal axes of the conventional cell.", "The remaining notes are on the crystal's structure and ground state.", "r²SCAN+U+rVV10 can choose the wrong magnetic order, or give one to a crystal that really has none.", "A U can give moments to a compound with one d electron that really has none, as it does the metal SrVO₃, and VO₂, whose ions really pair."], "caution": "The crystal's structure or ground state is in some doubt; see the notes after the results.", "structure": {"cell": {"a": 8.478, "b": 13.867, "c": 7.964, "beta": 106.66}, "sites": [["Cs", "4e", 0, 0.167, 0.25], ["Ti", "4e", 0, 0.4897, 0.25], ["Br", "8f", 0.0055, 0.3717, 0.5287], ["Br", "8f", 0.1977, 0.0405, 0.6619]], "relaxed_in": "r²SCAN+U+rVV10 (U = 1.4 eV on Ti)", "starting_structure": "a calculated one from the Alexandria database"}, "values": {"band_gap_eV": 2.94, "gap_type": "direct", "valence_top_at": "near k = (0.02, 1, 0.45)", "conduction_bottom_at": "near k = (0.02, 1, 0.45)", "least_direct_gap_eV": 2.94, "sizes_of_the_largest_moments_within_atomic_spheres_μB": {"Ti": 0.86}}, "ground_state": {"method": "r²SCAN+U+rVV10", "program": "dft", "energy_above_hull_meV_per_atom": 82, "band_gap_eV": 2.05, "magnetic_order": "ferromagnetic", "kind_of_order_is_decided_in_this_method": false}, "notes_on_the_results": {"notes": ["Both edges belong to the majority spin.", "The remaining notes are on the crystal's structure and ground state.", "The crystal's relaxation moved far from the starting structure.", "The magnetic order is undecided, since the lowest states are too close to rank with confidence."]}, "run_times": {"this_property": ["HSE06 single point with band energies (12 atoms, 3×3×3 k-mesh, bands at 10 k-points, spin-polarised): 26 s on 16 vCPUs (AMD EPYC)."]}}